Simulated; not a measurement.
{"formula": "Cr2ZnC", "space_group": "P6_3/mmc", "property": "magnetic ordering temperature, exchange couplings and magnons", "method": {"name": "r²SCAN linear response, with a classical Monte Carlo", "program": "The DFT code and UppASD 6.0.2"}, "notes": ["The spins are turned slightly, with all the electrons free to relax, and the energy is mapped on E = −Σ J e·e over pairs of unit vectors, so a positive J favours parallel spins.", "The model leaves out anisotropy, which can hold a collinear order against a small gain.", "The Curie–Weiss temperature is much rougher than an ordering temperature, and can have the wrong sign where couplings compete.", "A coupling's neighbours are the number of such pairs that an atom of its first site has, on average.", "The remaining notes are on the crystal's structure and ground state.", "r²SCAN puts the magnetic metals Cr, Fe and Co too low in energy beside many of their compounds, so one that has been made can seem unstable, most of all where that element is among its competing phases.", "r²SCAN can give a metal moments that are too large, or that the real one lacks, and can choose the wrong order."], "caution": "Some of these results are doubtful; see the notes after them.", "values": {"neel_temperature_K": null, "mean_field_temperature_K": null, "curie_weiss_temperature_K": -190, "model_keeps_the_order": false, "magnon_bandwidth_meV": null, "mean_spins_with_what_they_induce_μB": {"Cr": 1.57}, "chief_couplings": [{"pair": "Cr–Cr", "distance_Å": 2.74, "neighbours": 2, "spins": "opposed", "J_meV": 23.2}, {"pair": "Cr–Cr", "distance_Å": 2.74, "neighbours": 1, "spins": "parallel", "J_meV": -15.1}, {"pair": "Cr–Cr", "distance_Å": 2.85, "neighbours": 2, "spins": "parallel", "J_meV": -17.6}, {"pair": "Cr–Cr", "distance_Å": 2.85, "neighbours": 4, "spins": "opposed", "J_meV": -3.2}, {"pair": "Cr–Cr", "distance_Å": 3.95, "neighbours": 2, "spins": "parallel", "J_meV": 7.3}, {"pair": "Cr–Cr", "distance_Å": 3.95, "neighbours": 1, "spins": "parallel", "J_meV": 3.5}, {"pair": "Cr–Cr", "distance_Å": 4.25, "neighbours": 1, "spins": "opposed", "J_meV": -18.0}, {"pair": "Cr–Cr", "distance_Å": 4.87, "neighbours": 2, "spins": "opposed", "J_meV": -6.6}, {"pair": "Cr–Cr", "distance_Å": 4.87, "neighbours": 2, "spins": "parallel", "J_meV": 4.3}, {"pair": "Cr–Cr", "distance_Å": 4.87, "neighbours": 2, "spins": "opposed", "J_meV": 0.8}, {"pair": "Cr–Cr", "distance_Å": 4.93, "neighbours": 4, "spins": "opposed", "J_meV": -5.5}, {"pair": "Cr–Cr", "distance_Å": 4.93, "neighbours": 2, "spins": "parallel", "J_meV": -3.2}, {"pair": "Cr–Cr", "distance_Å": 5.69, "neighbours": 2, "spins": "parallel", "J_meV": 13.5}, {"pair": "Cr–Cr", "distance_Å": 5.69, "neighbours": 4, "spins": "parallel", "J_meV": -2.5}]}, "structure": {"cell": {"a": 2.847, "c": 12.877}, "sites": [["Cr", "4f", "1/3", "2/3", 0.5851], ["Zn", "2c", "1/3", "2/3", 0.25], ["C", "2a", 0, 0, 0]], "relaxed_in": "r²SCAN", "starting_structure": "a calculated one from the Open Quantum Materials Database"}, "ground_state": {"method": "r²SCAN", "program": "dft", "energy_above_hull_meV_per_atom": 73, "magnetic_order": "antiferromagnetic"}, "notes_on_the_results": {"notes": ["In this calculation it is a metal.", "All of one atom's couplings add up to: Cr +10.1 meV. In such a sum each counts as positive where it favours this order. The model fades them out between 12 and 24 Å, and each sum is of the faded ones, though the chief couplings are given whole. Couplings that aren't listed change these sums markedly. Pairs that the crystal's symmetry relates have different couplings in this order, which no Heisenberg model on a rigid lattice would give. One cause may be that the order strains the cell, so that the pairs' lengths differ from those listed by up to 0.09 Å. The couplings are therefore averaged, and then add up to: Cr +51.8 meV. In the model, parallel spins lie 51 meV per spin above this order, with the structure held.", "Cooled in UppASD, the model ends in a spiral or canted state, 20 meV per spin below this order. That gain is 43.1% of the cooled state's energy. In that state the Cr–Cr pairs at 2.74 Å that are opposed in this order have a mean cosine of +0.35, and the Cr–Cr pairs at 3.95 Å that are parallel in this order have a mean cosine of −0.18. That is for the averaged couplings. With those that were calculated, a small turn lowers this order's energy markedly, so a canted state or another order may lie lower.", "In a classical Monte Carlo (UppASD) the cooled state orders at 257 K, against 352 K in mean field. Since that state isn't the collinear order that was calculated, neither of its temperatures is given as a value. Couplings from small turns may not hold so far from the calculated order, so they suggest only that turning some spins would lower it.", "The response is on a k-mesh of 612 points, with a smearing of 0.1 eV.", "A metal's distant couplings converge slowly. In our test on 142 metals of up to 16 atoms, by the force theorem, a k-mesh 1.5 times as fine, with the couplings faded out by 36 Å, changed the mean-field temperature by a median 1%. It changed those stiffnesses and magnon speeds that we would give as values by a median 3%, and one in ten by over 14%, and it reversed the order's stability against small turns in 9 of the metals.", "The remaining notes are on the crystal's structure and ground state.", "In its magnetic order, a distortion strains the crystal by up to 0.5% and shifts atoms by up to 0.05 Å, which is averaged out in the structure that is given."]}, "run_times": {"this_property": ["r²SCAN single point (16 atoms, 100 k-points, spin-polarised, light settings): 15 s on 4 vCPUs (Intel Xeon).", "r²SCAN single point with exchange couplings (16 atoms, 612 k-points, spin-polarised): 1.7 h on 16 vCPUs (Intel Xeon).", "UppASD, classical Heisenberg Monte Carlo temperature scan with the model's ground state (8 spins and 10,308 couplings per cell, supercells of some thousands of spins): 25 min on 4 vCPUs (AMD EPYC).", "Together these used 29 vCPU-hours."]}}